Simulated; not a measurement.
{"formula": "WMo2Fe", "space_group": "Cmm2", "property": "magnetocrystalline anisotropy and orbital moments", "method": {"name": "r²SCAN with spin–orbit coupling, in the projected form, by second variation, summed by tetrahedra", "program": "dft", "known_error": "On 20 ferromagnetic metals in our tests, given their measured structures and orders, it had the measured easy direction for 16 and the anisotropy constant within a factor of two for 10, but another order can reverse its sign. r²SCAN has no unique form for spins that can tilt. On 60 random magnets with small cells, in the DFT code but with smearing, older PAW data and coarser k-meshes, the spin–orbit part in its multicollinear form, which we trust less, differed from the projected form's by a median of 21%, and had the other sign for 6. In the projected form, second variation came within 10% of self-consistent runs for 56 of the 58 of those that had both."}, "notes": ["The anisotropy is for 0 K, and includes the dipolar energy. We haven't tested the orbital moments against measurements.", "An element's sites are numbered as they come in the structure.", "The remaining notes are on the crystal's structure and ground state.", "r²SCAN puts the magnetic metals Cr, Fe and Co too low in energy beside many of their compounds, so one that has been made can seem unstable, most of all where that element is among its competing phases.", "r²SCAN can give a metal moments that are too large, or that the real one lacks, and can choose the wrong order."], "caution": "Some of these results are doubtful; see the notes after them.", "values": {"anisotropy_constant_MJ_per_m3": 0.45, "anisotropy_energy_meV_per_magnetic_atom": 0.17, "easy_axis": "b", "hard_axis": "a", "direction_is_clear_of_the_k_point_error": true, "orbital_moments_μB": {"spins along b": {"W": 0.027, "Mo1": -0.009, "Fe": 0.095}, "spins along c": {"W": 0.011, "Mo1": 0.0, "Fe": 0.074}}}, "structure": {"cell": {"a": 3.148, "b": 4.342, "c": 8.673}, "sites": [["W", "2a", 0, 0, 0], ["Mo", "2a", 0, 0, 0.4805], ["Mo", "2b", 0, 0.5, 0.7398], ["Fe", "2b", 0, 0.5, 0.2403]], "relaxed_in": "r²SCAN", "starting_structure": "a calculated one from the Alexandria database"}, "ground_state": {"method": "r²SCAN", "program": "dft", "energy_above_hull_meV_per_atom": 100, "magnetic_order": "antiferromagnetic"}, "notes_on_the_results": {"notes": ["In the calculated order, spins are parallel out to 8.16 Å, and opposed in half of the Fe–Fe pairs at 8.68 Å and in all at 9.08 Å. The real crystal's pattern can be another.", "Spin–orbit coupling is added to the collinear state by second variation. In r²SCAN the spin moments within atomic spheres are W ±0.06, Mo1 ±0.06, Fe ±2.70 μB.", "The easiest direction is b. Spins along c cost 0.165 meV per magnetic atom more, and along a, the hardest, 0.242. The barrier between the first two is K = 0.45 MJ/m³, to within about 0.12 from the k-points and how they are summed.", "In meV per magnetic atom, the energy along c less that along b is made of +0.049 from spin–orbit coupling in second variation with smearing, −0.020 from removing the smearing and +0.136 from the dipolar fields between the atoms (without a sample's shape). Half the change in each element's spin–orbit energy is W +0.347, Mo −0.147, Fe −0.079. That splits what two elements cause together equally between them, and would add up to the first part if second order were exact. Here the shares add up to +0.121, which is far from it, so they are at best a rough guide to which element causes the anisotropy.", "Orbital moments are means over a site's atoms, projected on orthogonalised (Löwdin) atomic orbitals, in second variation, and positive where parallel to the atom's spin.", "The elements' parts add up to far more than the first part, as second order isn't enough, so second variation may be far off a self-consistent result.", "The dipolar part is summed over the spin density of the run without spin–orbit coupling. It leaves out each atom's field on itself, taking an atom to be all the points that lie nearest to it.", "In its projected form, r²SCAN sees the spin density only along the direction that is being tested, so a tilt of the spins away from that direction has no exchange field.", "The finest k-mesh has 10,584 points. The directions' energies are summed on it by tetrahedra, which have no smearing but converge more slowly with the k-mesh. The density, the spin and orbital moments and the elements' shares have a Gaussian smearing of 0.1 eV. The PAW data and the cutoff, of 561 eV, are the defaults of the DFT code."]}, "run_times": {"this_property": ["r²SCAN single point (8 atoms, 392 k-points, spin-polarised): 24 s on 4 vCPUs (Intel Xeon).", "NumPy and SciPy, dipolar sum over the spin density: 2 s on 4 vCPUs (Intel Xeon).", "r²SCAN single point with force-theorem magnetic anisotropy, continued from the converged state, 2 runs (8 atoms, 392 k-points, spin-polarised): 7.9 min (3,136-point k-mesh for the non-self-consistent bands) and 17 min (10,584-point k-mesh for the non-self-consistent bands) on 4 vCPUs (Intel Xeon).", "Together these used 1.7 vCPU-hours."]}}